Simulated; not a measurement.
{"formula": "Bi2TeO6", "space_group": "P2_1/c", "property": "relaxed structure and formation energy", "method": {"name": "r²SCAN", "program": "dft", "known_error": "On oxides and halides in our tests, it missed measured formation enthalpies by 0.07 eV per atom and volumes by 1% on average. Its competing phases and elements may have used any of our builds. Put on one zero, their energies agreed within 0.13 meV per atom in nine of ten, but about one magnetic run in fifty ended in another state."}, "notes": ["The values with spin–orbit coupling rest on a further run, with no atom moved. All the others leave it out. In our tests on four compounds of Pb, formation energies lay 0.12 eV per atom below measured enthalpies on average without the coupling, and 0.03 below with it.", "The hull is built from a list of measured and predicted phases of these elements, in the same method. Most of those were relaxed by a learned potential and then loosely by DFT, which in a few left the potential's cell as it was.", "Without spin–orbit coupling, which lowers free atoms of Tl, Pb, Bi and Po, the cohesive energy is too high.", "A label such as O1 counts that element's sites, in the structure's order.", "The formation energy is relative to rhombohedral Bi, trigonal Te and O₂ molecules.", "With spin–orbit coupling a gap in r²SCAN is usually too narrow, so it needn't be nearer the real one than the gap without."], "caution": "Some of these results are doubtful; see the notes after them.", "values": {"formation_energy_eV_per_atom": -1.236, "energy_above_hull_meV_per_atom": 27, "cohesive_energy_eV_per_atom": 3.89, "band_gap_eV": 4.07, "gap_is_direct": false, "least_direct_gap_eV": 4.15, "density_g_per_cm3": 7.3, "volume_Å3_per_atom": 16.22, "magnetic_order": "none", "formation_energy_with_spin_orbit_eV_per_atom": -1.128, "band_gap_with_spin_orbit_eV": 3.67, "least_direct_gap_with_spin_orbit_eV": 3.75, "dimensions_of_bonding": 3, "is_polar": false, "nearest_neighbours_Å": {"Te–O": 1.92, "Bi–O": 2.17}, "neighbours": {"Bi": "5 O (3 at 2.17 to 2.19 and 2 at 2.65 to 2.71 Å) [BiO₃ trigonal pyramid; 2 more O at 3.05 to 3.06 Å]", "Te": "6 O (2 at 1.92, 2 at 1.93 and 2 at 1.94 Å) [TeO₆ octahedron]", "O1": "1 Te at 1.92 Å and 2 Bi at 2.18 and 2.71 Å", "O2": "1 Te at 1.93 Å and 1 Bi at 2.17 Å (Te–O–Bi 107°)", "O3": "1 Te at 1.94 Å and 2 Bi at 2.19 and 2.65 Å"}, "shortest_distances_of_other_pairs_Å": {"Bi–Bi": 3.9}, "lowest_mixture_of_other_formulas": [{"formula": "Bi6Te2O15", "space_group": "Pnma", "share_of_atoms": 0.852, "formation_energy_eV_per_atom": -1.293}, {"formula": "TeO3", "space_group": "R-3c", "share_of_atoms": 0.148, "formation_energy_eV_per_atom": -0.932, "structure_is_from": "the Materials Project"}], "energy_above_that_mixture_meV_per_atom": 3}, "structure": {"cell": {"a": 5.453, "b": 6.813, "c": 9.426, "beta": 123.48}, "sites": [["Bi", "4e", 0.2901, 0.1055, 0.7693], ["Te", "2a", 0, 0, 0], ["O", "4e", 0.1354, 0.0913, 0.2248], ["O", "4e", 0.2648, 0.7799, 0.0977], ["O", "4e", 0.3117, 0.1455, 0.0067]], "relaxed_in": "r²SCAN", "before_relaxation": {"source": "a calculated one from the Open Quantum Materials Database", "space_group": "P2_1/c", "cell": {"a": 5.663, "b": 6.225, "c": 9.078, "beta": 123.03}, "sites": [["Bi", "4e", 0.2547, 0.0674, 0.7445], ["Te", "2a", 0, 0, 0], ["O", "4e", 0.1056, 0.0521, 0.2403], ["O", "4e", 0.1745, 0.7157, 0.0574], ["O", "4e", 0.3455, 0.1354, 0.048]]}}, "notes_on_the_results": {"notes": ["DFT reaches this structure both by itself and after a learned potential has taken the relaxation's first steps. No distortion of lower symmetry was looked for, except any that an order of spins or orbitals brings, so the crystal may be unstable against one.", "The crystal's relaxation moved far from the starting structure.", "Through its 5 O, Bi shares edges with 1 Bi and 2 Te, and corners with 2 Bi (Bi–O–Bi 135°) and 1 Te. Through its 6 O, Te shares edges with 4 Bi, and corners with 2 Bi.", "The crystal lies 27 meV per atom above another structure of this formula, one from our own calculations in space group P2_1/c too but with its atoms arranged differently. That structure has a formation energy of −1.263 eV per atom and 13.3 Å³ per atom, and is listed with 18 atoms in its primitive cell. On its own mesh of k-points, that structure's gap is 2.2 eV in r²SCAN.", "Another structure of this formula, one from the Materials Project in space group Cmce, lies 19 meV per atom below the crystal.", "No moments survive from a start with parallel spins.", "The band gap is indirect, from a point near k = (0.08, 0.01, 0.33) to a point near k = (0.18, 0.38, −0.2). The least direct gap lies at a point near k = (0.22, 0.35, −0.21). Here k is in the reciprocal axes of the conventional cell.", "Without spin–orbit coupling, a wide gap in r²SCAN of an oxide of Bi is typically within about 10% of the measured edge of absorption."]}, "run_times": {"relaxation_and_ground_state": ["The learned potential PET-MAD, first guess at the structure, which DFT may not use (18 atoms): 24 s on 4 vCPUs (AMD EPYC).", "r²SCAN single point, 3 runs (18 atoms): from 10 s (24 k-points) to 16 s (36 k-points, spin-polarised) on 4 vCPUs (AMD EPYC), summing to 40 s.", "r²SCAN single point (18 atoms, 144 k-points): 10 s on 16 vCPUs (AMD EPYC).", "r²SCAN relaxation, 2 runs (18 atoms): 6 s (24 k-points, 2 steps) and 16 s (36 k-points, 9 steps) on 16 vCPUs (AMD EPYC).", "r²SCAN relaxation (18 atoms, 24 k-points, 15 steps): 33 s on 4 vCPUs (AMD EPYC).", "r²SCAN single point with band energies, 3 runs (18 atoms, 36 k-points): from 8 s (bands at 45 k-points) to 13 s (bands at 100 k-points) on 16 vCPUs (AMD EPYC), summing to 29 s.", "r²SCAN+SOC single point with band energies, 2 runs (18 atoms, 24 k-points): 16 s (bands at 17 k-points) and 19 s (with a search for the band edges over many further k-points) on 16 vCPUs (AMD EPYC).", "Together these used 32 vCPU-minutes."]}}